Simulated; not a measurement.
{"formula": "KPb2NpCl8", "space_group": "P2/m", "property": "effective masses", "method": {"name": "r²SCAN+rVV10 without spin–orbit coupling or phonons, as the bare bands' conductivity masses, averaged over each edge's carriers at 300 K", "program": "The DFT code and BoltzTraP2 26.3.1"}, "notes": ["A carrier's mass is the harmonic mean over directions.", "The distance to the next band is the least at one k-point, among the states within 0.1 eV of the edge.", "A density-of-states mass is that of one band with both spins which would hold as many carriers.", "The moments are held in their order, which a real crystal may have lost at 300 K. Another order, even of nearly the same energy, can halve or double a heavy mass.", "Values are capped at 50 mₑ. A heavier mass is only rough, and the interpolation's noise can make it far too light.", "In reality an actinide's 5f bands are much changed by spin–orbit coupling and by correlation, which are left out, so the figures for any edge that is made of them are only a rough guide.", "Coordinates of k are in the reciprocal axes of the conventional cell.", "The remaining notes are on the crystal's structure and ground state.", "A partly filled 5f shell has several states in r²SCAN, and a calculation can end in one that is up to 0.1 eV per atom above the lowest, with another gap and another ranking of the magnetic orders.", "The ground state's moments on neptunium are the spins alone, without the orbital moments that spin–orbit coupling brings. The real moments on neptunium, and their order, may be quite different, or they may vanish.", "r²SCAN puts the filled 5f levels of neptunium too high and the empty ones too low, so the real gap may be much wider than r²SCAN's, as it was by 1.5 to 2 eV in our tests of three dioxides.", "With spin–orbit coupling a gap in r²SCAN+rVV10 is usually too narrow, so it needn't be nearer the real one than the gap without.", "r²SCAN+rVV10 can choose the wrong magnetic order, or give one to a crystal that really has none."], "caution": "Some of these results are doubtful; see the notes after them.", "values": {"electron_mass_mₑ": 9.2, "electron_masses_by_direction_mₑ": {"along b": 5.0, "at 23° from [101]": 13, "at 19° from [10−1]": 20}, "electron_density_of_states_mass_mₑ": 4.5, "effective_density_of_conduction_states_at_300_K_per_cm3": 2.4e+20, "conduction_bottom_at": "near k = (0.24, 0, −0.05)", "distance_to_the_next_conduction_band_of_its_spin_eV": 0.01, "distance_to_the_conduction_bottom_of_the_other_spin_eV": 0.08, "hole_mass_mₑ": 14, "hole_masses_by_direction_mₑ": {"at 4° from [101]": 5.0, "along [10−1]": 50, "along b": "over 50"}, "hole_density_of_states_mass_mₑ": 9.8, "effective_density_of_valence_states_at_300_K_per_cm3": 7.7e+20, "valence_top_at": "zone-boundary point k = (0.5, 0.5, 0)", "distance_to_the_next_valence_band_of_its_spin_eV": 0.08, "distance_to_the_valence_top_of_the_other_spin_eV": 1.9}, "structure": {"cell": {"a": 6.739, "b": 8.86, "c": 6.327, "beta": 90.33}, "sites": [["K", "1a", 0, 0, 0], ["Pb", "2l", 0.5, 0.2449, 0.5], ["Np", "1b", 0, 0.5, 0], ["Cl", "2m", 0.2575, 0, 0.6104], ["Cl", "2n", 0.2341, 0.5, 0.6419], ["Cl", "4o", 0.2535, 0.275, 0.1265]], "relaxed_in": "r²SCAN+rVV10", "starting_structure": "a calculated one from the Alexandria database"}, "ground_state": {"method": "r²SCAN+rVV10", "program": "dft", "energy_above_hull_meV_per_atom": 90, "magnetic_order": "ferromagnetic", "kind_of_order_is_decided_in_this_method": false}, "notes_on_the_results": {"notes": ["Holes, whose edge lies at the zone-boundary point k = (0.5, 0.5, 0): 5.05 mₑ at 4° from [101], 49.9 along [10−1] and 1400 along b, with a harmonic mean of 13.7. Their density-of-states mass, that of one band with both spins which would hold as many carriers as all their valleys do, is 9.84 mₑ. At the edge's own wavevector, the next band of its spin lies 0.16 eV lower. Among the states within 0.1 eV of the edge, that vertical distance falls to about 0.08 eV. The other spin's edge lies about 1.90 eV lower.", "HSE06 puts the conduction bottom at zone-boundary point k = (0.5, 0, 0), so the electrons' masses may differ from these.", "The gap of these bands, 1.80 eV, is well under HSE06's, 3.04, so their edges may be other states than the real ones, or have other shapes.", "The remaining notes are on the crystal's structure and ground state.", "The magnetic order is undecided, since the lowest states are too close to rank with confidence.", "The gap depends on the order: in r²SCAN+rVV10 and on the same k-points, another state, with opposed spins and no net moment, has a gap that is 0.06 eV wider."], "on_the_method": {"known_error": "We have no test on magnets or on bands as narrow as its electrons' and holes', whose masses depend strongly on the functional, and whose real carriers often hop as small polarons."}}, "run_times": {"this_property": ["r²SCAN+rVV10 single point with band energies, 6 runs (12 atoms, 108 k-points, spin-polarised): from 50 s (bands at 242 k-points) to 3.2 min (bands at 320 k-points) on 16 vCPUs, summing to 11 min.", "BoltzTraP2, band interpolation and Boltzmann transport (12 atoms, 9 bands, 504 irreducible k-points): 6 s on 4 vCPUs (AMD EPYC).", "Together these used 2.9 vCPU-hours."]}}